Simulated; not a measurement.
{"formula": "YCoIn4Ga", "space_group": "P4/mmm", "property": "Bader charges", "method": {"name": "r²SCAN, with Bader's analysis of the density", "program": "our DFT code", "known_error": "In our tests on over 100 crystals, our DFT code's and VASP's mean charges of an element differed by 0.01 e in the median, and by about 0.3 e at most, in perchlorates, where our DFT code's match a calculation with all the electrons."}, "notes": ["A Bader charge is not an oxidation state: in a salt it's usually smaller, and in an alloy it also counts how the atoms share the space.", "Our own script averages the atoms' charges, and gives any maximum of the density on a bond between two like atoms of a non-metal or metalloid to those atoms.", "Electrons between the atoms, as in an electride, count as an atom's unless the density has a maximum there.", "The remaining notes are on the crystal's structure and ground state.", "r²SCAN puts the magnetic metals Cr, Fe and Co too low in energy beside many of their compounds, so one that has been made can seem unstable, most of all where that element is among its competing phases."], "structure": {"cell": {"a": 4.463, "c": 7.398}, "sites": [["Y", "1a", 0, 0, 0], ["Co", "1b", 0, 0, 0.5], ["In", "4i", 0, 0.5, 0.3046], ["Ga", "1c", 0.5, 0.5, 0]], "relaxed_in": "r²SCAN", "starting_structure": "a calculated one from the Open Quantum Materials Database"}, "values": {"mean_charges_e": {"Y": 1.48, "Co": -0.51, "In": -0.07, "Ga": -0.67}, "mean_basin_volumes_Å3": {"Y": 16.3, "Co": 15.4, "In": 23.0, "Ga": 23.5}}, "ground_state": {"method": "r²SCAN", "program": "our DFT code", "energy_above_hull_meV_per_atom": 55, "magnetic_order": "none"}, "run_times": {"this_property": ["Our DFT code, r²SCAN single point with Bader charges (7 atoms, 576 k-points): 21 s on 4 vCPUs (AMD EPYC)."]}}